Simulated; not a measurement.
{"formula": "MnGaAm3S7", "space_group": "P6_3", "property": "orbital make-up of the electronic states", "method": {"name": "r²SCAN, with Löwdin's projections of the states", "program": "our DFT code", "known_error": "In our tests on 61 crystals, our DFT code and VASP agreed within 0.05 eV on a centre and 1 point on a share nine times in ten, but another choice of orbitals often changes a share by 10 to 60% of itself, and typically moves a centre by 0.1 eV, or by 0.3 for an early metal's d and 0.7 for a metal's p."}, "notes": ["Our DFT code projects the states on free atoms' orbitals, made orthogonal by Löwdin's method, and our own script averages over energy, so counts and shares are approximate.", "A shell's centre is the mean energy of the middle 80% of its filled states, over all its element's atoms, and its marks are the means around their 10% and 90% points. Its count includes its share of the bonds, so a formally empty shell has one too.", "Energies are from the Fermi level, and states are counted down to −12 eV, or −17 for Ga 4s, Ga 4p, Am 6d and S 3p. A shell may have gaps between its marks, so its centre is a mean and needn't be a level. Weight in a distant band can pull a mark far out, and the centre too.", "In reality the 5f states of Am are much changed by spin–orbit coupling and by correlation, which are left out, so their figures are only a rough guide.", "Densities of states are of both spins, and are converged to about 5%, except beside narrow peaks and in dips. Those at the Fermi level are averaged over about 0.1 eV, so beside a steep edge they take in its tail.", "The rest of the states lies in shells that aren't named, such as most elements' outer s, or in no orbital, as between the atoms. Most metals' empty p shells aren't projected on, so their neighbours' counts and shares take in part of that weight.", "The d shell of Am is wide enough to take in part of the neighbours' states, so its weight in the filled states and at the Fermi level can be too high.", "The remaining notes are on the crystal's structure and ground state.", "Nearly all the compounds of Am from which the hull is built are copies of like elements' compounds, so a missing competing phase is likelier than usual.", "A partly filled 5f shell has several states in r²SCAN, and a calculation can end in one that is up to 0.1 eV per atom above the lowest, with another gap and another ranking of the magnetic orders. In our tests against measurement, r²SCAN bound trivalent americium too weakly, by about 0.8 eV for each Am atom, and tetravalent by 0.4. So it can make americium divalent where it really isn't.", "The ground state's moments on americium are the spins alone, without the orbital moments that spin–orbit coupling brings. In trivalent americium, the usual kind, the orbital moment cancels the spin, so americium may really have no moment.", "r²SCAN puts the filled 5f levels of americium too high and the empty ones too low, which can close a gap, and then makes its magnetic order unreliable.", "Without a U, r²SCAN can turn an insulating sulfide or selenide with moments into a metal, as r²SCAN did GaV₄S₈ in our tests, though most such metals had no gap in HSE06 either.", "r²SCAN can give a metal moments that are too large, or that the real one lacks, and can choose the wrong order."], "caution": "The crystal's structure or ground state is in some doubt; see the notes after the results.", "structure": {"cell": {"a": 9.897, "c": 6.204}, "sites": [["Mn", "2a", 0, 0, 0], ["Ga", "2b", "1/3", "2/3", 0.1061], ["Am", "6c", 0.1438, 0.3794, 0.6797], ["S", "2b", "1/3", "2/3", 0.4696], ["S", "6c", 0.0947, 0.2312, 0.2632], ["S", "6c", 0.0942, 0.5766, 0.9555]], "relaxed_in": "r²SCAN", "starting_structure": "a guess, made by putting other elements into another crystal's structure, with its cell estimated from like compounds, by learned potentials and a fit to DFT's volumes"}, "values": {"filled_shells": {"Mn 3d": {"electrons_per_atom": 5.3, "centre_eV": -3.16, "lower_mark_eV": -4.7, "upper_mark_eV": -1.0}, "Ga 4s": {"electrons_per_atom": 0.9, "centre_eV": -8.02, "lower_mark_eV": -13.4, "upper_mark_eV": -4.5}, "Ga 4p": {"electrons_per_atom": 1.6, "centre_eV": null, "lower_mark_eV": null, "upper_mark_eV": -2.4}, "Am 6d": {"electrons_per_atom": 1.9, "centre_eV": null, "lower_mark_eV": null, "upper_mark_eV": -1.6}, "Am 5f": {"electrons_per_atom": 6.4, "centre_eV": -0.86, "lower_mark_eV": -1.9, "upper_mark_eV": -0.4}, "S 3p": {"electrons_per_atom": 4.6, "centre_eV": -2.92, "lower_mark_eV": -4.9, "upper_mark_eV": -1.3}}, "states_at_the_fermi_level_per_eV_per_atom": 0.47, "mean_states_per_eV_per_atom_in_ranges_from_the_fermi_level": {"−1.5 to 0 eV": 1.2, "−0.3 to 0 eV": 0.51, "0 to 0.3 eV": 0.71, "0 to 1.5 eV": 0.17}, "shares_at_the_fermi_level_percent": {"Am 5f": 72, "S 3p": 20, "Am 6d": 3, "Mn 3d": 3, "the rest": 2}, "states_at_the_fermi_level_per_eV_per_atom_of_its_element": {"Mn 3d": 0.16, "Ga 4s": 0.005, "Ga 4p": 0.011, "Am 6d": 0.058, "Am 5f": 1.36, "S 3p": 0.16}}, "ground_state": {"method": "r²SCAN", "program": "our DFT code", "energy_above_hull_meV_per_atom": 14, "magnetic_order": "ferrimagnetic"}, "notes_on_the_results": {"notes": ["Part of Ga 4p lies far down, among the s bands, which pull its lower mark down to −12.5 eV, and can pull its centre too, which comes out at −6.44 eV, so neither is given as a value.", "Part of Am 6d lies far down, among the s bands, which pull its lower mark down to −12.8 eV, and can pull its centre too, which comes out at −5.21 eV, so neither is given as a value.", "Within 1.5 eV of the Fermi level the density of states, per eV and atom and averaged over about 0.1 eV, is highest (2.36) at −0.65 eV. It stays above half of that from −1.18 to −0.33 eV. Unaveraged, it is under 0.002, as in a gap or a very light band, from about +0.47 to +1.48 eV.", "The remaining notes are on the crystal's structure and ground state.", "In its magnetic order, a distortion shifts atoms by up to 0.05 Å, which is averaged out in the structure that is given.", "Spin–orbit coupling takes the ground state's density of states at the Fermi level from 0.47 to 0.77 per eV per atom. So large a change may come from a sharp peak, and is then unreliable."]}, "run_times": {"this_property": ["Our DFT code, r²SCAN single point with density of states (24 atoms, 96 k-points, 704-point k-mesh for the density of states, spin-polarised): 11 min on 16 vCPUs (Intel Xeon)."]}}